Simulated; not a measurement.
{"formula": "C9H14BrN", "space_group": "P2_1", "property": "electric field gradients and quadrupole couplings", "method": {"name": "r²SCAN+rVV10", "program": "dft", "known_error": "In our tests on 74 crystals, 83 quadrupole couplings of various elements lay typically 10% from the measured ones, and within 25% four times in five, though small ones can be far off."}, "notes": ["The gradients are for atoms at rest. Vzz is the tensor's principal value of largest size. A coupling is the size of eQVzz/h, for the isotope's tabulated quadrupole moment Q (Stone, IAEA, INDC(NDS)-0833, 2021). A site's number counts its element's sites in the structure's order.", "Our tests had no ²H, and no ¹⁴N in a molecule. Where water or a CH₃, NH₃ or NH₄ group turns, a measured coupling is an average, and can be far smaller.", "The remaining notes are on the crystal's structure and ground state.", "In a crystal of molecules, the gap in r²SCAN+rVV10 was typically 35 to 45% narrower than by G₀W₀ in our tests."], "caution": "Some of these results are doubtful; see the notes after them.", "values": {"sites": {"C1": {"Vzz_1e21_V_per_m2": -0.76, "asymmetry": 0.94}, "C2": {"Vzz_1e21_V_per_m2": 2.95, "asymmetry": 0.1}, "C3": {"Vzz_1e21_V_per_m2": 0.9, "asymmetry": 0.23}, "C4": {"Vzz_1e21_V_per_m2": 2.62, "asymmetry": 0.54}, "C5": {"Vzz_1e21_V_per_m2": 2.98, "asymmetry": 0.17}, "C6": {"Vzz_1e21_V_per_m2": 3.79, "asymmetry": 0.15}, "C7": {"Vzz_1e21_V_per_m2": 2.82, "asymmetry": 0.15}, "C8": {"Vzz_1e21_V_per_m2": 2.97, "asymmetry": 0.11}, "C9": {"Vzz_1e21_V_per_m2": 3.12, "asymmetry": 0.07}, "H1": {"Vzz_1e21_V_per_m2": 2.68, "asymmetry": 0.05, "isotope": "2H", "quadrupole_coupling_size_MHz": 0.185, "highest_NQR_line_MHz": 0.141}, "H2": {"Vzz_1e21_V_per_m2": 2.9, "asymmetry": 0.05, "isotope": "2H", "quadrupole_coupling_size_MHz": 0.201, "highest_NQR_line_MHz": 0.153}, "H3": {"Vzz_1e21_V_per_m2": 2.72, "asymmetry": 0.04, "isotope": "2H", "quadrupole_coupling_size_MHz": 0.188, "highest_NQR_line_MHz": 0.143}, "H4": {"Vzz_1e21_V_per_m2": 2.73, "asymmetry": 0.03, "isotope": "2H", "quadrupole_coupling_size_MHz": 0.188, "highest_NQR_line_MHz": 0.143}, "H5": {"Vzz_1e21_V_per_m2": 2.84, "asymmetry": 0.07, "isotope": "2H", "quadrupole_coupling_size_MHz": 0.196, "highest_NQR_line_MHz": 0.151}, "H6": {"Vzz_1e21_V_per_m2": 2.85, "asymmetry": 0.04, "isotope": "2H", "quadrupole_coupling_size_MHz": 0.197, "highest_NQR_line_MHz": 0.149}, "H7": {"Vzz_1e21_V_per_m2": 2.81, "asymmetry": 0.03, "isotope": "2H", "quadrupole_coupling_size_MHz": 0.194, "highest_NQR_line_MHz": 0.147}, "H8": {"Vzz_1e21_V_per_m2": 2.74, "asymmetry": 0.03, "isotope": "2H", "quadrupole_coupling_size_MHz": 0.189, "highest_NQR_line_MHz": 0.143}, "H9": {"Vzz_1e21_V_per_m2": 2.54, "asymmetry": 0.02, "isotope": "2H", "quadrupole_coupling_size_MHz": 0.176, "highest_NQR_line_MHz": 0.133}, "H10": {"Vzz_1e21_V_per_m2": 2.72, "asymmetry": 0.02, "isotope": "2H", "quadrupole_coupling_size_MHz": 0.188, "highest_NQR_line_MHz": 0.142}, "H11": {"Vzz_1e21_V_per_m2": 2.65, "asymmetry": 0.06, "isotope": "2H", "quadrupole_coupling_size_MHz": 0.183, "highest_NQR_line_MHz": 0.14}, "H12": {"Vzz_1e21_V_per_m2": 2.87, "asymmetry": 0.06, "isotope": "2H", "quadrupole_coupling_size_MHz": 0.198, "highest_NQR_line_MHz": 0.152}, "H13": {"Vzz_1e21_V_per_m2": 2.79, "asymmetry": 0.06, "isotope": "2H", "quadrupole_coupling_size_MHz": 0.192, "highest_NQR_line_MHz": 0.147}, "H14": {"Vzz_1e21_V_per_m2": 2.85, "asymmetry": 0.06, "isotope": "2H", "quadrupole_coupling_size_MHz": 0.197, "highest_NQR_line_MHz": 0.151}, "N": {"Vzz_1e21_V_per_m2": 1.53, "asymmetry": 0.42, "isotope": "14N", "quadrupole_coupling_size_MHz": 0.759, "highest_NQR_line_MHz": 0.648}, "Br": {"Vzz_1e21_V_per_m2": 5.72, "asymmetry": 0.6, "Vzz_axis": "at 26° to the line to its nearest atom, an H", "isotope": "79Br", "quadrupole_coupling_size_MHz": 42.7, "highest_NQR_line_MHz": 22.6}}}, "structure": {"cell": {"a": 5.161, "b": 8.126, "c": 11.404, "beta": 95.23}, "sites": [["C", "2a", -0.0005, 0, 0.2576], ["C", "2a", 0.0155, 0.0856, 0.4714], ["C", "2a", 0.0956, 0.2907, 0.1897], ["C", "2a", 0.1233, -0.001, 0.3822], ["C", "2a", 0.133, 0.0824, 0.5861], ["C", "2a", 0.1509, 0.1086, 0.1782], ["C", "2a", 0.3519, 0.9095, 0.4098], ["C", "2a", 0.3608, 0.9934, 0.6129], ["C", "2a", 0.4695, 0.9066, 0.5243], ["H", "2a", -0.005, 0.8744, 0.2228], ["H", "2a", 0.0456, 0.1495, 0.6547], ["H", "2a", 0.1007, 0.5802, 0.9786], ["H", "2a", 0.1087, 0.817, 0.8383], ["H", "2a", 0.1624, 0.6551, 0.5486], ["H", "2a", 0.1378, 0.9339, 0.0453], ["H", "2a", 0.1307, 0.3277, 0.2816], ["H", "2a", 0.2022, 0.5426, 0.7454], ["H", "2a", 0.2119, 0.1196, -0.0003], ["H", "2a", 0.2207, 0.3647, 0.1381], ["H", "2a", 0.3588, 0.0838, 0.197], ["H", "2a", 0.3544, 0.3352, 0.4567], ["H", "2a", 0.4358, 0.8395, 0.3413], ["H", "2a", 0.4527, 0.9934, 0.7023], ["N", "2a", 0.0906, 0.0568, 0.0527], ["Br", "2a", 0.447, 0.7207, 0.0838]], "relaxed_in": "r²SCAN+rVV10", "starting_structure": "a measured one from the Crystallography Open Database"}, "ground_state": {"method": "r²SCAN+rVV10", "program": "dft", "energy_above_hull_meV_per_atom": 99, "magnetic_order": "none"}, "notes_on_the_results": {"notes": ["By Löwdin's projections, Br's p orbital along the axis of Vzz holds 1.85 electrons, and the two across it 1.92 each on average. These counts move charge from anions to cations, so they compare only between sites with like neighbours, and to about 0.03 electron. In our tests an imbalance of under 0.2 electron followed the gradient poorly.", "Where the asymmetry is near 1, Vzz's sign and axis say little.", "The remaining notes are on the crystal's structure and ground state.", "Its volume ends 5% smaller than in the measured structure from which it began. The calculation leaves out thermal and zero-point expansion."]}, "run_times": {"this_property": ["r²SCAN+rVV10 single point with electric field gradients (50 atoms, 105 k-points): 22 s on 16 vCPUs (AMD EPYC).", "r²SCAN+rVV10 single point (50 atoms, 105 k-points): 36 s on 16 vCPUs (AMD EPYC).", "Together these used 15 vCPU-minutes."]}}